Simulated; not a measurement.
{"formula": "Ni5GeB", "space_group": "P4/mmm", "property": "magnetic moments under pressure", "method": {"name": "r²SCAN, from cells of slightly less and more volume with the shape and atoms relaxed, at 0 K", "program": "dft", "known_error": "In our tests of r²SCAN on three strongly magnetic metals, the net moment's fall with pressure was within 12% of the measured one in two of them, but three times too small in YFe₂, and in 29 crystals whose d ln m/d ln V was 1 or more, another meta-GGA found no magnetic order in half, and typically differed by a factor of two in the rest."}, "caution": "The crystal's structure or ground state is in some doubt; see the notes after the results.", "structure": {"cell": {"a": 3.461, "c": 6.01}, "sites": [["Ni", "1a", 0, 0, 0], ["Ni", "4i", 0, 0.5, 0.3023], ["Ge", "1c", 0.5, 0.5, 0], ["B", "1b", 0, 0, 0.5]], "relaxed_in": "r²SCAN", "starting_structure": "a calculated one from the Alexandria database"}, "values": {"log_moment_slope_with_log_volume": 5.52, "hydrostatic_bulk_modulus_GPa": 226}, "ground_state": {"method": "r²SCAN", "program": "dft", "energy_above_hull_meV_per_atom": 41, "magnetic_order": "ferromagnetic", "kind_of_order_is_decided_in_this_method": false}, "notes_on_the_results": {"notes": ["With 2% less and more volume (steps of 0.02 in ln V), and the shape and atoms relaxed, in the same magnetic order, the pressure changes by +4.73 and −4.31 GPa, which is a bulk modulus of 226 GPa. Each 1% of volume changes a by 0.33% and c by 0.33%.", "The integral of the spin density's size, which is 0.09 μB per atom, changes by −12.27% when squeezed and by +9.82% when stretched, so d ln m/d ln V is 5.52. The net moment changes by −0.059 and +0.046 μB per formula unit.", "The remaining notes are on the crystal's structure and ground state.", "The magnetic order is undecided, since the lowest states are too close to rank with confidence. DFT often gives a metal weak moments that the real one lacks, so this one's may not be real."]}, "run_times": {"this_property": ["r²SCAN relaxation in a fixed cell, 5 runs (7 atoms, 1,210 k-points, spin-polarised): from 7 s (2 steps) to 9 s (3 steps) on 16 vCPUs (AMD EPYC), summing to 39 s."]}}